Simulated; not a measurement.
{"series": "on hydroxylated α-Al₂O₃(0001), with 15.3 bridging OH per nm²: TaL₅ binds at O–H and loses L as HL", "what_changes": "the ligand L", "about": "These values are gathered from the members' own records, and the series may have further members that aren't given here. A pair of members is compared in the methods that have both. The methods disagree on it if two put it in opposite orders, each by more than any stated margin, and it's otherwise too close to tell if one is within that margin. Signs are counted likewise. A percentage is null where the mean size is within the margin. Agreement between methods doesn't show that they're right.", "quantities": [{"quantity": "the barrier from the lowest earlier minimum on the surface to the saddle, in eV", "methods_and_checks": ["Plane-wave PAW DFT on slabs in the DFT code, with no zero-point terms. A learned potential proposed the structures, r²SCAN+rVV10 converged them, and any other method is a single point on those. This sort of step missed our check against measurements. Against 4 measured apparent activation energies, of silanes with silica's OH and of water with Al–CH₃, with zero-point terms added, r²SCAN+rVV10 was off by 0.27 eV on average (31% of their mean size), and too low in 2. On the same structures the error was 0.26 eV (30%) in HSE06-D3(BJ), 0.28 eV (33%) in rev-vdW-DF2, 0.48 eV (56%) in RPBE. Of 5 differences over 0.3 eV between those cases, r²SCAN+rVV10 had the right sign in 3, and was off by 0.45 eV (55%) on average. One reference was measured in supercritical CO₂, and one is our slope through two measured rates. No barrier of a metal precursor, or on a nitride, was checked. As a rough test of energies, one molecule's ligand exchanges in r²SCAN+rVV10 released this share of a whole cycle's measured heat, which includes the film's condensation: 72% for Al₂O₃. RPBE has no dispersion term, so can put a state that dispersion binds, as it does a large adsorbed molecule, far too high. The methods' agreement is therefore also counted without it."], "members": [{"member": "Cl", "note": "Its own record lists a doubt. Its largest rise ends at a product far above its lowest. Its barrier is out of a deeper well, in which a bond has already changed.", "r²SCAN+rVV10": 0.87, "HSE06-D3(BJ)": 0.87, "rev-vdW-DF2": 0.81, "RPBE": 0.6, "ωB97M-V": 0.92}, {"member": "NMe₂", "note": "Its own record lists a doubt.", "r²SCAN+rVV10": 1.28, "HSE06-D3(BJ)": 1.37, "rev-vdW-DF2": 1.34, "RPBE": 2.57, "ωB97M-V": 1.32}], "agreement": {"margin": 0.03, "all methods but RPBE": {"on_each_member's_sign": {"agree": 2, "disagree": 0}, "on_each_pair's_order": {"agree": 1, "disagree": 0}}, "all methods": {"on_each_member's_sign": {"agree": 2, "disagree": 0}, "on_each_pair's_order": {"agree": 1, "disagree": 0}}, "HSE06-D3(BJ) against r²SCAN+rVV10": {"on_each_member's_sign": {"agree": 2, "disagree": 0}, "on_each_pair's_order": {"agree": 1, "disagree": 0}, "mean_difference": 0.045, "mean_absolute_difference_as_percent_of_the_mean_size": 4.2, "mean_absolute_difference_in_changes_between_members_as_percent_of_their_mean_size": 22.0}, "rev-vdW-DF2 against r²SCAN+rVV10": {"on_each_member's_sign": {"agree": 2, "disagree": 0}, "on_each_pair's_order": {"agree": 1, "disagree": 0}, "mean_difference": 0.0, "mean_absolute_difference_as_percent_of_the_mean_size": 5.6, "mean_absolute_difference_in_changes_between_members_as_percent_of_their_mean_size": 29.3}, "ωB97M-V against r²SCAN+rVV10": {"on_each_member's_sign": {"agree": 2, "disagree": 0}, "on_each_pair's_order": {"agree": 1, "disagree": 0}, "mean_difference": 0.045, "mean_absolute_difference_as_percent_of_the_mean_size": 4.2, "mean_absolute_difference_in_changes_between_members_as_percent_of_their_mean_size": 2.4}, "RPBE against r²SCAN+rVV10": {"on_each_member's_sign": {"agree": 2, "disagree": 0}, "on_each_pair's_order": {"agree": 1, "disagree": 0}, "mean_difference": 0.51, "mean_absolute_difference_as_percent_of_the_mean_size": 72.6, "mean_absolute_difference_in_changes_between_members_as_percent_of_their_mean_size": 380.5}}}, {"quantity": "the largest rise on the whole way from the reactants to the products, any desorption included, in eV", "methods_and_checks": ["Plane-wave PAW DFT on slabs in the DFT code, with no zero-point terms. A learned potential proposed the structures, r²SCAN+rVV10 converged them, and any other method is a single point on those. This sort of step missed our check against measurements. Against 4 measured apparent activation energies, of silanes with silica's OH and of water with Al–CH₃, with zero-point terms added, r²SCAN+rVV10 was off by 0.27 eV on average (31% of their mean size), and too low in 2. On the same structures the error was 0.26 eV (30%) in HSE06-D3(BJ), 0.28 eV (33%) in rev-vdW-DF2, 0.48 eV (56%) in RPBE. Of 5 differences over 0.3 eV between those cases, r²SCAN+rVV10 had the right sign in 3, and was off by 0.45 eV (55%) on average. One reference was measured in supercritical CO₂, and one is our slope through two measured rates. No barrier of a metal precursor, or on a nitride, was checked. As a rough test of energies, one molecule's ligand exchanges in r²SCAN+rVV10 released this share of a whole cycle's measured heat, which includes the film's condensation: 72% for Al₂O₃. RPBE has no dispersion term, so can put a state that dispersion binds, as it does a large adsorbed molecule, far too high. The methods' agreement is therefore also counted without it."], "members": [{"member": "Cl", "note": "Its own record lists a doubt. Its largest rise ends at a product far above its lowest. Its barrier is out of a deeper well, in which a bond has already changed.", "r²SCAN+rVV10": 0.94, "HSE06-D3(BJ)": 0.9, "rev-vdW-DF2": 0.89, "RPBE": 0.6, "ωB97M-V": 0.92}, {"member": "NMe₂", "note": "Its own record lists a doubt.", "r²SCAN+rVV10": 1.28, "HSE06-D3(BJ)": 1.37, "rev-vdW-DF2": 1.34, "RPBE": 3.13, "ωB97M-V": 1.32}], "agreement": {"margin": 0.03, "all methods but RPBE": {"on_each_member's_sign": {"agree": 2, "disagree": 0}, "on_each_pair's_order": {"agree": 1, "disagree": 0}}, "all methods": {"on_each_member's_sign": {"agree": 2, "disagree": 0}, "on_each_pair's_order": {"agree": 1, "disagree": 0}}, "HSE06-D3(BJ) against r²SCAN+rVV10": {"on_each_member's_sign": {"agree": 2, "disagree": 0}, "on_each_pair's_order": {"agree": 1, "disagree": 0}, "mean_difference": 0.025, "mean_absolute_difference_as_percent_of_the_mean_size": 5.9, "mean_absolute_difference_in_changes_between_members_as_percent_of_their_mean_size": 38.2}, "rev-vdW-DF2 against r²SCAN+rVV10": {"on_each_member's_sign": {"agree": 2, "disagree": 0}, "on_each_pair's_order": {"agree": 1, "disagree": 0}, "mean_difference": 0.005, "mean_absolute_difference_as_percent_of_the_mean_size": 5.0, "mean_absolute_difference_in_changes_between_members_as_percent_of_their_mean_size": 32.4}, "ωB97M-V against r²SCAN+rVV10": {"on_each_member's_sign": {"agree": 2, "disagree": 0}, "on_each_pair's_order": {"agree": 1, "disagree": 0}, "mean_difference": 0.01, "mean_absolute_difference_as_percent_of_the_mean_size": 2.7, "mean_absolute_difference_in_changes_between_members_as_percent_of_their_mean_size": 17.6}, "RPBE against r²SCAN+rVV10": {"on_each_member's_sign": {"agree": 2, "disagree": 0}, "on_each_pair's_order": {"agree": 1, "disagree": 0}, "mean_difference": 0.755, "mean_absolute_difference_as_percent_of_the_mean_size": 98.6, "mean_absolute_difference_in_changes_between_members_as_percent_of_their_mean_size": 644.1}}}, {"quantity": "the saddle's energy from the gas, in eV", "methods_and_checks": ["Plane-wave PAW DFT on slabs in the DFT code, with no zero-point terms. A learned potential proposed the structures, r²SCAN+rVV10 converged them, and any other method is a single point on those. This sort of step missed our check against measurements. Against 4 measured apparent activation energies, of silanes with silica's OH and of water with Al–CH₃, with zero-point terms added, r²SCAN+rVV10 was off by 0.27 eV on average (31% of their mean size), and too low in 2. On the same structures the error was 0.26 eV (30%) in HSE06-D3(BJ), 0.28 eV (33%) in rev-vdW-DF2, 0.48 eV (56%) in RPBE. Of 5 differences over 0.3 eV between those cases, r²SCAN+rVV10 had the right sign in 3, and was off by 0.45 eV (55%) on average. One reference was measured in supercritical CO₂, and one is our slope through two measured rates. No barrier of a metal precursor, or on a nitride, was checked. As a rough test of energies, one molecule's ligand exchanges in r²SCAN+rVV10 released this share of a whole cycle's measured heat, which includes the film's condensation: 72% for Al₂O₃. RPBE has no dispersion term, so can put a state that dispersion binds, as it does a large adsorbed molecule, far too high. The methods' agreement is therefore also counted without it."], "members": [{"member": "Cl", "note": "Its own record lists a doubt. Its largest rise ends at a product far above its lowest. Its barrier is out of a deeper well, in which a bond has already changed.", "r²SCAN+rVV10": -0.81, "HSE06-D3(BJ)": -1.07, "rev-vdW-DF2": -0.75, "RPBE": 0.45, "ωB97M-V": -0.78}, {"member": "NMe₂", "note": "Its own record lists a doubt.", "r²SCAN+rVV10": 0.38, "HSE06-D3(BJ)": 0.34, "rev-vdW-DF2": 0.59, "RPBE": 3.13, "ωB97M-V": 0.34}], "agreement": {"margin": 0.03, "all methods but RPBE": {"on_each_member's_sign": {"agree": 2, "disagree": 0}, "on_each_pair's_order": {"agree": 1, "disagree": 0}}, "all methods": {"on_each_member's_sign": {"agree": 1, "disagree": 1}, "on_each_pair's_order": {"agree": 1, "disagree": 0}}, "HSE06-D3(BJ) against r²SCAN+rVV10": {"on_each_member's_sign": {"agree": 2, "disagree": 0}, "on_each_pair's_order": {"agree": 1, "disagree": 0}, "mean_difference": -0.15, "mean_absolute_difference_as_percent_of_the_mean_size": 25.2, "mean_absolute_difference_in_changes_between_members_as_percent_of_their_mean_size": 18.5}, "rev-vdW-DF2 against r²SCAN+rVV10": {"on_each_member's_sign": {"agree": 2, "disagree": 0}, "on_each_pair's_order": {"agree": 1, "disagree": 0}, "mean_difference": 0.135, "mean_absolute_difference_as_percent_of_the_mean_size": 22.7, "mean_absolute_difference_in_changes_between_members_as_percent_of_their_mean_size": 12.6}, "ωB97M-V against r²SCAN+rVV10": {"on_each_member's_sign": {"agree": 2, "disagree": 0}, "on_each_pair's_order": {"agree": 1, "disagree": 0}, "mean_difference": -0.005, "mean_absolute_difference_as_percent_of_the_mean_size": 5.9, "mean_absolute_difference_in_changes_between_members_as_percent_of_their_mean_size": 5.9}, "RPBE against r²SCAN+rVV10": {"on_each_member's_sign": {"agree": 1, "disagree": 1}, "on_each_pair's_order": {"agree": 1, "disagree": 0}, "mean_difference": 2.0, "mean_absolute_difference_as_percent_of_the_mean_size": 337.0, "mean_absolute_difference_in_changes_between_members_as_percent_of_their_mean_size": 125.2}}}, {"quantity": "the adsorption energy, in eV", "methods_and_checks": ["Plane-wave PAW DFT on slabs in the DFT code, with no zero-point terms. A learned potential proposed the structures, r²SCAN+rVV10 converged them, and any other method is a single point on those. This sort of step missed our check against measurements. Against 4 measured apparent activation energies, of silanes with silica's OH and of water with Al–CH₃, with zero-point terms added, r²SCAN+rVV10 was off by 0.27 eV on average (31% of their mean size), and too low in 2. On the same structures the error was 0.26 eV (30%) in HSE06-D3(BJ), 0.28 eV (33%) in rev-vdW-DF2, 0.48 eV (56%) in RPBE. Of 5 differences over 0.3 eV between those cases, r²SCAN+rVV10 had the right sign in 3, and was off by 0.45 eV (55%) on average. One reference was measured in supercritical CO₂, and one is our slope through two measured rates. No barrier of a metal precursor, or on a nitride, was checked. As a rough test of energies, one molecule's ligand exchanges in r²SCAN+rVV10 released this share of a whole cycle's measured heat, which includes the film's condensation: 72% for Al₂O₃. RPBE has no dispersion term, so can put a state that dispersion binds, as it does a large adsorbed molecule, far too high. The methods' agreement is therefore also counted without it."], "members": [{"member": "Cl", "note": "Its own record lists a doubt. In its adsorbed state a bond of the surface's own has already changed. Its largest rise ends at a product far above its lowest. Its barrier is out of a deeper well, in which a bond has already changed.", "r²SCAN+rVV10": -1.41, "HSE06-D3(BJ)": -1.66, "rev-vdW-DF2": -1.27, "RPBE": -0.01, "ωB97M-V": -1.45}, {"member": "NMe₂", "note": "Its own record lists a doubt.", "r²SCAN+rVV10": -0.9, "HSE06-D3(BJ)": -1.04, "rev-vdW-DF2": -0.75, "RPBE": 0.56, "ωB97M-V": -0.98}], "agreement": {"margin": 0.03, "all methods but RPBE": {"on_each_member's_sign": {"agree": 2, "disagree": 0}, "on_each_pair's_order": {"agree": 1, "disagree": 0}}, "all methods": {"on_each_member's_sign": {"agree": 0, "disagree": 1, "too_close_to_tell": 1}, "on_each_pair's_order": {"agree": 1, "disagree": 0}}, "HSE06-D3(BJ) against r²SCAN+rVV10": {"on_each_member's_sign": {"agree": 2, "disagree": 0}, "on_each_pair's_order": {"agree": 1, "disagree": 0}, "mean_difference": -0.195, "mean_absolute_difference_as_percent_of_the_mean_size": 16.9, "mean_absolute_difference_in_changes_between_members_as_percent_of_their_mean_size": 21.6}, "rev-vdW-DF2 against r²SCAN+rVV10": {"on_each_member's_sign": {"agree": 2, "disagree": 0}, "on_each_pair's_order": {"agree": 1, "disagree": 0}, "mean_difference": 0.145, "mean_absolute_difference_as_percent_of_the_mean_size": 12.6, "mean_absolute_difference_in_changes_between_members_as_percent_of_their_mean_size": 2.0}, "ωB97M-V against r²SCAN+rVV10": {"on_each_member's_sign": {"agree": 2, "disagree": 0}, "on_each_pair's_order": {"agree": 1, "disagree": 0}, "mean_difference": -0.06, "mean_absolute_difference_as_percent_of_the_mean_size": 5.2, "mean_absolute_difference_in_changes_between_members_as_percent_of_their_mean_size": 7.8}, "RPBE against r²SCAN+rVV10": {"on_each_member's_sign": {"agree": 0, "disagree": 1, "too_close_to_tell": 1}, "on_each_pair's_order": {"agree": 1, "disagree": 0}, "mean_difference": 1.43, "mean_absolute_difference_as_percent_of_the_mean_size": 123.8, "mean_absolute_difference_in_changes_between_members_as_percent_of_their_mean_size": 11.8}}}, {"quantity": "the reaction energy, in eV", "methods_and_checks": ["Plane-wave PAW DFT on slabs in the DFT code, with no zero-point terms. A learned potential proposed the structures, r²SCAN+rVV10 converged them, and any other method is a single point on those. This sort of step missed our check against measurements. Against 4 measured apparent activation energies, of silanes with silica's OH and of water with Al–CH₃, with zero-point terms added, r²SCAN+rVV10 was off by 0.27 eV on average (31% of their mean size), and too low in 2. On the same structures the error was 0.26 eV (30%) in HSE06-D3(BJ), 0.28 eV (33%) in rev-vdW-DF2, 0.48 eV (56%) in RPBE. Of 5 differences over 0.3 eV between those cases, r²SCAN+rVV10 had the right sign in 3, and was off by 0.45 eV (55%) on average. One reference was measured in supercritical CO₂, and one is our slope through two measured rates. No barrier of a metal precursor, or on a nitride, was checked. As a rough test of energies, one molecule's ligand exchanges in r²SCAN+rVV10 released this share of a whole cycle's measured heat, which includes the film's condensation: 72% for Al₂O₃. RPBE has no dispersion term, so can put a state that dispersion binds, as it does a large adsorbed molecule, far too high. The methods' agreement is therefore also counted without it."], "members": [{"member": "Cl", "note": "Its own record lists a doubt. Its largest rise ends at a product far above its lowest. Its barrier is out of a deeper well, in which a bond has already changed.", "r²SCAN+rVV10": -1.62, "HSE06-D3(BJ)": -1.97, "rev-vdW-DF2": -1.45, "RPBE": -0.07, "ωB97M-V": -1.88}, {"member": "NMe₂", "note": "Its own record lists a doubt.", "r²SCAN+rVV10": -0.92, "HSE06-D3(BJ)": -1.15, "rev-vdW-DF2": -0.75, "RPBE": 0.93, "ωB97M-V": -1.02}], "agreement": {"margin": 0.03, "all methods but RPBE": {"on_each_member's_sign": {"agree": 2, "disagree": 0}, "on_each_pair's_order": {"agree": 1, "disagree": 0}}, "all methods": {"on_each_member's_sign": {"agree": 1, "disagree": 1}, "on_each_pair's_order": {"agree": 1, "disagree": 0}}, "HSE06-D3(BJ) against r²SCAN+rVV10": {"on_each_member's_sign": {"agree": 2, "disagree": 0}, "on_each_pair's_order": {"agree": 1, "disagree": 0}, "mean_difference": -0.29, "mean_absolute_difference_as_percent_of_the_mean_size": 22.8, "mean_absolute_difference_in_changes_between_members_as_percent_of_their_mean_size": 17.1}, "rev-vdW-DF2 against r²SCAN+rVV10": {"on_each_member's_sign": {"agree": 2, "disagree": 0}, "on_each_pair's_order": {"agree": 1, "disagree": 0}, "mean_difference": 0.17, "mean_absolute_difference_as_percent_of_the_mean_size": 13.4, "mean_absolute_difference_in_changes_between_members_as_percent_of_their_mean_size": 0.0}, "ωB97M-V against r²SCAN+rVV10": {"on_each_member's_sign": {"agree": 2, "disagree": 0}, "on_each_pair's_order": {"agree": 1, "disagree": 0}, "mean_difference": -0.18, "mean_absolute_difference_as_percent_of_the_mean_size": 14.2, "mean_absolute_difference_in_changes_between_members_as_percent_of_their_mean_size": 22.9}, "RPBE against r²SCAN+rVV10": {"on_each_member's_sign": {"agree": 1, "disagree": 1}, "on_each_pair's_order": {"agree": 1, "disagree": 0}, "mean_difference": 1.7, "mean_absolute_difference_as_percent_of_the_mean_size": 133.9, "mean_absolute_difference_in_changes_between_members_as_percent_of_their_mean_size": 42.9}}}]}